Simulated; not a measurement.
{"formula": "RbK3Os2O6", "space_group": "P-3", "property": "magnetic ground state among collinear orders", "method": {"name": "r²SCAN", "program": "dft", "known_error": "On insulators without a U in our tests, it told rightly whether a magnet has a net moment or is an antiferromagnet in 124 of 135, missed measured ordered moments by 0.4 μB on average, and gave an order to 9 of 22 that really have none. Its competing phases and elements may have used any of our builds. Put on one zero, their energies agreed within 0.13 meV per atom in nine of ten, but about one magnetic run in fifty ended in another state."}, "notes": ["The moments are spins alone, and a site's is that within a sphere whose radius is about 0.4 of its atom's shortest bond. That holds only a third to three quarters of a 4d or 5d ion's spin.", "The values with spin–orbit coupling rest on a further run, with no atom moved and the spins started along c. All the others leave it out.", "With spin–orbit coupling a gap in r²SCAN is usually too narrow, so it needn't be nearer the real one than the gap without.", "The magnetic orders were compared without spin–orbit coupling, which is strong on Os, and can change which is lowest."], "caution": "Some of these results are doubtful; see the notes after them.", "structure": {"cell": {"a": 6.469, "c": 7.372}, "sites": [["Rb", "1a", 0, 0, 0], ["K", "1b", 0, 0, 0.5], ["K", "2d", "1/3", "2/3", 0.2537], ["Os", "2d", "1/3", "2/3", 0.7405], ["O", "6g", 0.0968, 0.3645, 0.7383]], "relaxed_in": "r²SCAN", "starting_structure": "a calculated one, made by putting other elements into a structure from the Materials Project or the Crystallography Open Database and relaxing it with the learned potential PET-OMat"}, "values": {"magnetic_order": "antiferromagnetic", "kind_of_order_is_decided_in_this_method": true, "net_moment_μB_per_formula_unit": 0.0, "site_moments_μB": {"Os": [0.7, -0.7], "O": [0.18, -0.18]}, "with_spin_orbit": {"sizes_of_spin_moments_μB": {"Os": 0.69, "O": 0.18}}, "without_it_on_the_same_k_points": {"sizes_of_spin_moments_μB": {"Os": 0.7, "O": 0.18}}, "list_of_orders": [{"order": "the ground state's order (spins opposed in all of the Os–Os pairs at 5.15 Å and all at 5.35 Å)", "energy_meV_per_magnetic_atom": -1.4}, {"order": "spins opposed in 1/3 of the Os–Os pairs at 5.15 Å and 1/3 at 5.35 Å", "energy_meV_per_magnetic_atom": -1.0}, {"order": "spins opposed in 2/3 of the Os–Os pairs at 5.15 Å and 1/3 at 5.35 Å", "energy_meV_per_magnetic_atom": -1.0}, {"order": "spins opposed in all of the Os–Os pairs at 5.15 Å and none at 5.35 Å", "energy_meV_per_magnetic_atom": -0.8}, {"order": "parallel spins", "energy_meV_per_magnetic_atom": 0}]}, "ground_state": {"method": "r²SCAN", "program": "dft", "energy_above_hull_meV_per_atom": 49}, "notes_on_the_results": {"notes": ["By their coarse meshes of k-points, the list's energies can be several meV off.", "Spins are opposed in all of the Os–Os pairs at 5.15 Å and in all at 5.35 Å. The spins form alternating (001) layers, 3.5 to 3.8 Å apart.", "This is the lowest state found from nine collinear starts. The list's distances and energies, per Os, are from rougher runs with fewer k-points, on the structure relaxed from parallel spins. With the full k-points, and relaxed only where that promised a gain, this state lies 1.4 meV per Os below parallel spins. Relaxing this order promised next to no gain, so its structure is the one to which the parallel start relaxed. The list leaves out further states, from −0.7 up.", "Without a U, the gap in r²SCAN of a compound with moments on an open d shell can be several times too narrow."]}}